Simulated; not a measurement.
{"formula": "BaZn(BO3)F", "space_group": "P-6", "property": "point defect", "of": {"defect": "K on Ba's site"}, "method": {"name": "r²SCAN supercell at one k-point, searched from several starting structures in PBEsol, corrected for its size, and set against HSE06's band edges", "program": "VASP 6.6.1, with our DFT code for the band edges and the permittivity, and pydefect 0.10.1 for the correction", "known_error": "Twenty-four acceptors' levels were 0.26 eV from measured ones on average, and mostly too deep, and localised holes were up to 0.8 eV too deep; formation energies were 0.5 eV off for Schottky and Frenkel pairs, nearly all in halides, and a like calculation of neutral oxygen vacancies was 0.8 eV off."}, "notes": ["Charges from +1 to −1 were calculated, in a supercell of 56 atoms whose images lie 10.0 Å apart. There, at one mean-value k-point, away from Γ, VASP relaxed eight defect structures with PBEsol, and then, with r²SCAN, the best at each charge that the defect held. A relaxation stops, often at its first step in the second functional, once it is predicted to gain under 4 meV more in the first or 8 meV in the second, and that gain is counted. One that runs out of steps may have up to 50 meV left. The size correction (after Kumagai and Oba) uses a static permittivity of 8.9 to 11.7 by axis.", "The remaining notes are on the crystal's structure and ground state.", "The gap in r²SCAN is typically 20 to 30% too narrow, by our tests."], "caution": "Some of these results are doubtful; see the notes after them.", "values": {"host_band_gap_eV": 5.47, "stable_charges": [0, -1], "further_charges_may_be_stable": true, "transition_levels": [{"charges": "0/-1", "above_valence_band_eV": 1.2, "below_conduction_band_eV": 4.28, "kind": "hole localised at the defect"}], "formation_energy_with_fermi_level_at_valence_band_top_eV": {"0": 1.58, "-1": 2.78}, "formation_energy_with_fermi_level_in_mid_gap_eV": 0.04, "growth_for_these_energies": {"favours_the_defect": "most", "chemical_potentials_from_elements_at_0_K_eV": {"K": -2.48, "Ba": -5.57}, "in_equilibrium_with": ["the phases into which the crystal would decompose, in its place", "O₂ gas at 1000 K and 1 bar", "solid BaF₂ from the Materials Project", "solid ZnO from the Materials Project", "solid Ba₅Zn₂(BO₃)₄F₂ from the Materials Project", "solid KBO₂ from the Materials Project"]}, "unpaired_electrons": {"0": 1, "-1": 0}, "capture_of_a_carrier": {"charge_before": 0, "captures": "electron", "zero_phonon_line_eV": 4.28, "relaxation_energy_eV": 1.14, "mean_phonon_energy_meV": 75, "huang_rhys_factor": 15.1, "classical_barrier_to_nonradiative_capture_eV": 2.16, "emission_peak_if_radiative_eV": 3.14, "emission_width_at_300_K_eV": 0.73}}, "structure": {"cell": {"a": 5.062, "c": 4.294}, "sites": [["Ba", "1a", 0, 0, 0], ["Zn", "1d", "1/3", "2/3", 0.5], ["B", "1f", "2/3", "1/3", 0.5], ["O", "3k", 0.3837, 0.074, 0.5], ["F", "1c", "1/3", "2/3", 0]], "relaxed_in": "r²SCAN", "starting_structure": "a measured one from the Crystallography Open Database"}, "ground_state": {"method": "r²SCAN", "program": "our DFT code", "energy_above_hull_meV_per_atom": 8, "magnetic_order": "none"}, "notes_on_the_results": {"notes": ["Aligned by the mean electrostatic potential, HSE06's valence-band top lies 0.88 eV below r²SCAN's, and its conduction-band bottom 0.38 eV above r²SCAN's, whose gap is 4.21 eV with the supercell's settings. Unless it is said below, a deep level stays put while those edges move, so its depth changes by that edge's shift.", "At the level (0/−1) the hole is localised on a pair of O that were 2.38 Å apart. Its energy is taken from the orbital that it empties, in the distorted cell with that orbital filled, since r²SCAN would spread it out, and moves with the valence-band top from r²SCAN to HSE06. It isn't known whether the defect can turn positive, since no starting structure put a second hole into the first one's distortion.", "At a charge of −1, it has 6 O at 2.85 Å and 3 F at 3.07 to 3.14 Å, where Ba had 6 O at 2.79 Å and 3 F at 2.92 Å. At a charge of 0 the defect has the localised hole. It is shared by two O, which close from 2.38 to 2.26 Å and hold 50% and 21% of its orbital.", "These energies put the crystal 8 meV per atom above its competing phases of other formulas, which is within the functional's error, so it is taken as level with them, which narrows the chemical potentials' range or fixes them.", "At a charge of 0 the defect can capture an electron from the conduction-band bottom, which frees 4.28 eV. The atoms then move, by 3.1 amu^½ Å in mass-weighted distance, and give 1.14 eV to phonons, so the emission peaks at 3.14 eV. Of that relaxation, 0.48 eV is the correction for the cell's size, mostly for the ions' polarisation beyond it. The motion and its forces are only those within the cell. By the forces that set off that motion, the phonons' mean energy is 75 meV, and so the Huang–Rhys factor is 15. That makes the band 0.69 eV wide at half its height in the cold, and 0.73 eV at 300 K. The two states' parabolas cross 2.2 eV up, which is the classical barrier to capture without light. Any error in HSE06's gap passes into these energies. Stiff modes rule the phonons' mean energy, so the Huang–Rhys factor is a lower bound. In our tests in GaN, this method's emission peaks were 0.15 to 0.9 eV too low.", "By this method a hole also traps itself in the perfect crystal, by 0.73 eV, so no more than the rest of its depth binds it to the defect.", "F₂ and O₂ are taken as no richer than at 1000 K and 1 bar, and all else is at 0 K. With the Fermi level less than 2.70 eV below the conduction-band bottom its energy is below zero, so it would form until it had pushed the Fermi level back.", "Only the nearest neighbours are listed, so longer bonds may be left out. HSE06 often makes so wide a gap too narrow, by a few tenths of an eV or, in the widest, by over 2 eV, so levels may lie further from one edge or both than is given, and one just inside the true gap may be missed. The edges' error also passes into the formation energies of charged states, and of those with a shallow or localised carrier."]}, "run_times": {"this_property": ["Our DFT code, r²SCAN single point (7 atoms, 150 k-points): 5 s on 4 vCPUs (Intel Xeon 6975P-C).", "Our DFT code, HSE06 single point with band energies (7 atoms, 80 k-points, bands at 3 k-points): 20 s on 16 vCPUs (AMD EPYC).", "Our DFT code, r²SCAN single point with band energies (7 atoms, 252 k-points, bands at 4 k-points): 7 s on 4 vCPUs (AMD EPYC).", "Our DFT code, r²SCAN DFPT Γ-point phonons, permittivity and Born charges with their ground state (7 atoms, 150 k-points, further k-points of its own for the field's response): 10 s on 16 vCPUs (AMD EPYC).", "pydefect, finite-size charge corrections, 15 runs: 2 to 7 s each on 4 vCPUs (AMD EPYC), summing to 49 s.", "Its runs, timed or not, include those on the perfect crystal, and any on an element, but not those behind its hull of competing phases."]}}